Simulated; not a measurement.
{"fragment": "Mo(EtCp)", "formula": "MoC7H9", "abbreviations": {"EtCp": "ethylcyclopentadienyl, C7H9"}, "face": "Mo(110)", "about": "Part of a network of reactions for the thermal atomic layer deposition of Mo on itself. The slab was cut from the crystal at rev-vdW-DF2's lattice (a = 3.149 Å), and is 6.7 Å thick, with its lowest 50% of atoms held. In rev-vdW-DF2's tests of this slab with Cl, CO and an adatom, a finer k-mesh than the energies' moved an energy of adsorption by up to 0.03 eV (1.5%), a wider cell (where the site was the same) by 0.02 eV (0.8%), and more held layers by 0.02 eV (0.9%), where the percentages are of those energies' mean size. ", "method": "Plane-wave PAW DFT. rev-vdW-DF2 made the structures and vibrations, from starts that learned potentials proposed, and r²SCAN+rVV10, optB88-vdW and RPBE are single points on those structures. optB88-vdW is close kin to rev-vdW-DF2, so their agreement shows little, and RPBE has no dispersion, so it binds large fragments too weakly. A star marks what is adsorbed. Each fragment is alone in its cell on a clean face, where a film that grows is crowded and rough. Energies are electronic, with no zero-point energy unless they say so. The slab is Mo64, with its lowest 32 atoms held, in a cell of 1.12 nm² by 25 Å, with a dipole correction. Its k-mesh is 2×2 shifted for structures and 3×3 for energies, which are extrapolated from a Gaussian smearing of 0.2 eV. Each energy had a search for lower electronic states. rev-vdW-DF2's also tested for a magnet, and the other methods have spin only where it found one. Free molecules and solids were relaxed in rev-vdW-DF2 too, in cells and meshes of their own, and each method has one cutoff for them and the slab. Atoms count as bonded within 1.22 times the sum of their covalent radii plus 0.1 Å, and hollows of different stacking aren't told apart. Wavenumbers are with the slab held still, so by the reduced mass the stretch of a bond to one of its atoms is too low, by up to about half where that atom is much the lighter.", "search": "The learned potential PET-MAD relaxed 112 starts, which were made by docking it at random sites. It then tried 96 changes to the lowest. Another learned potential relaxed 144 more starts. DFT relaxed 5 of the proposed structures.", "known_errors": ["Against 9 binding energies of H, O and small molecules on Ru, Rh and Ir, derived from measurements, the mean absolute error was 0.33 eV (29% of the mean size) in rev-vdW-DF2, 0.49 (43%) in r²SCAN+rVV10, 0.33 (29%) in optB88-vdW and 0.29 (25%) in RPBE. In rev-vdW-DF2, all of them were too strong. RPBE's error is mostly that of NH₃ and two alkanes, which it binds too weakly or not at all. In rev-vdW-DF2, 7 differences between them of over 0.2 eV (0.61 on average) were 25% off, and 100% had the right sign. So rev-vdW-DF2 missed our pass mark (0.2 eV and 25%, with differences under 50% off and 85% right in sign). Trends between faces are barely tested. No measured case had a halogen, a precursor or a large ligand, or was on Mo or a compound.", "In all 26 whole reactions that were checked against tabulated enthalpies (of metal halides, carbonyls and RuO₄), all four methods put the way from the gaseous precursor to the film too far uphill, by a mean 1.6 to 1.9 eV a molecule (47% to 57% of the mean size). Their spread doesn't show this error, and how it's shared among the steps is unknown.", "A random 75 early fragments were searched again, about three times as hard and from another seed. In rev-vdW-DF2 that found a state over 0.1 eV lower (3% of a mean formation energy) in 6 of them, by at most 0.8 eV. The larger ones among them had had about 50 to 65 starts on PET-MAD, where later ones have 112."], "first_starts_that_became_something_else_on_PET-MAD": {"MoH(cyclo[C(CH2CH3)CHCCHCH])*": 3, "Mo(cyclo[C(CH2CH3)CHCCHCH])* + H*": 2, "Mo(cyclo[CCHCH(CH2CH3)CHCH])*": 1, "MoH(cyclo[C(CH2CH3)CCCHCH])* + H*": 1}, "formation_energy_eV": {"reaction": "Mo(solid) + 7 CH4(g) → Mo(EtCp)* + 9.5 H2(g)", "rev-vdW-DF2": 5.65, "r²SCAN+rVV10": 6.36, "optB88-vdW": 5.72, "RPBE": 8.23, "range": "2.58 eV, 40% of their mean size (0.71 eV without RPBE)", "signs": "agree"}, "in_rev-vdW-DF2": {"bonded": "Mo to 4 Mo; H to 1 Mo; C to 1 Mo (×3); C to 3 Mo; C to 2 Mo", "bonds_to_the_slab_Å": {"Mo1–Mo(s)": [2.4, 2.4, 2.7, 2.98], "H7–Mo(s)": [2.07], "C9–Mo(s)": [2.55], "C10–Mo(s)": [2.21], "C12–Mo(s)": [2.52, 2.54, 2.59], "C14–Mo(s)": [2.31, 2.43], "C16–Mo(s)": [2.19]}, "own_bonds_Å": {"C2–C6": 1.52, "C6–H7": 1.15, "C6–C9": 1.5, "C9–C10": 1.44, "C10–C12": 1.48, "C12–C14": 1.52, "Mo1–C16": 2.51, "C9–C16": 1.48, "C14–C16": 1.5}, "bader_charge_e": -1.1, "bader_charges_e": {"Mo1": 0.03, "C2": 0.03, "C6": 0.02, "C9": -0.14, "C10": -0.19, "C12": -0.32, "C14": -0.29, "C16": -0.28}, "work_function_eV": {"clean": 4.84, "with_it": 3.74}, "d_band_centre_of_the_bonded_atoms_when_clean_eV": -0.21, "largest_move_of_a_slab_atom_Å": 0.19, "wavenumbers_cm-1": "69 72 97 120 131 158 189 224 231 241 278 357 387 444 525 562 590 666 692 706 753 811 847 850 916 957 968 986 1033 1043 1097 1151 1173 1185 1203 1239 1299 1344 1356 1424 1430 1479 2398 2643 2890 2900 2931 2977 3014 3018 3091", "poses_and_their_eV_above_it_on_the_structures_mesh": [["Mo to 4 Mo; H to 1 Mo; C to 1 Mo (×3); C to 3 Mo; C to 2 Mo", 0.0], ["Mo to 4 Mo; H to 1 Mo; C to 1 Mo (×3); C to 3 Mo; C to 2 Mo", 0.02], ["Mo to 4 Mo; C to 1 Mo (×2); C to 3 Mo; H to 1 Mo", 0.24], ["Mo to 4 Mo; C to 1 Mo (×2); C to 2 Mo (×3)", 0.35]], "structure_Å": "Mo1 0.00 0.00 1.86; C2 -0.48 5.09 3.47; H3 -0.92 5.82 2.77; H4 0.51 5.48 3.77; H5 -1.12 5.04 4.36; C6 -0.33 3.71 2.83; H7 0.54 3.77 2.08; H8 0.12 3.00 3.54; C9 -1.60 3.11 2.30; C10 -2.87 3.78 2.26; H11 -3.07 4.74 2.74; C12 -3.93 2.80 1.97; H13 -4.91 2.97 2.45; C14 -3.29 1.43 2.06; H15 -3.78 0.62 2.61; C16 -1.83 1.65 2.32; H17 -1.39 1.10 3.20; Mo(s) -1.76 1.18 0.18; Mo(s) -0.80 -1.37 0.06; Mo(s) 1.03 1.18 0.05; Mo(s) 1.95 -1.37 0.07; Mo(s) 0.11 3.78 0.05; Mo(s) -2.61 3.84 0.07; Mo(s) -4.41 1.24 0.04; Mo(s) -5.36 3.77 0.04"}, "notes_on_the_results": {"doubts": ["It has a ring that lies on the slab, and holds its Mo by only one carbon, so it's well on the way to splitting."]}, "run_times": ["a search for a fragment's poses with the learned potential PET-MAD (81 atoms): 628 s on 16 vCPUs (Intel Xeon).", "relaxations with a learned potential, and not DFT (81 atoms): 30 s on one shared H100.", "rev-vdW-DF2 relaxation of a slab, 6 runs (64 to 81 atoms): 29 to 621 s each on 16 vCPUs (AMD EPYC, Intel Xeon).", "rev-vdW-DF2 single point on a slab, with a search for lower electronic states, 3 runs (64 to 81 atoms): 20 to 384 s each on 16 vCPUs (AMD EPYC).", "r²SCAN+rVV10 single point on a slab, with a search for lower electronic states, 2 runs (64 to 81 atoms): 166 to 341 s each on 16 vCPUs (AMD EPYC, Intel Xeon).", "optB88-vdW single point on a slab, with a search for lower electronic states, 2 runs (64 to 81 atoms): 41 to 113 s each on 16 vCPUs (AMD EPYC, Intel Xeon).", "RPBE single point on a slab, with a search for lower electronic states, 2 runs (64 to 81 atoms): 45 to 49 s each on 16 vCPUs (AMD EPYC).", "rev-vdW-DF2 force constants of an adsorbate by finite differences in the DFT code, 3 runs (81 atoms): 737 to 1,054 s each on 16 vCPUs (AMD EPYC, Intel Xeon)."]}